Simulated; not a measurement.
{"formula": "MgNpO4", "space_group": "Cmmm", "property": "orbital make-up of the electronic states", "method": {"name": "r²SCAN+U (U = 1 eV on Np), with Löwdin's projections of the states", "program": "dft", "known_error": "We haven't tested it with a U on an f shell, and without a U another choice of orbitals often changes a share by 10 to 60% of itself, and typically moves a centre by 0.1 eV, or by 0.3 for an early metal's d and 0.7 for a metal's p."}, "notes": ["The DFT code projects the states on free atoms' orbitals, made orthogonal by Löwdin's method, and our own script averages over energy, so counts and shares are approximate.", "A shell's centre is the mean energy of the middle 80% of its filled states, over all its element's atoms, and its marks are the means around their 10% and 90% points. Its count includes its share of the bonds, so a formally empty shell has one too.", "What a shell has below the lowest energy that is counted, as in the 2s bands of N, O and F, is left out, so its count can be short.", "Energies are from the valence-band top, and states are counted down to −12 eV. A shell may have gaps between its marks, so its centre is a mean and needn't be a level. Weight in a distant band can pull a mark far out, and the centre too.", "The U lowers the filled states of the shell that it acts on and raises the empty ones, so these figures depend on its size.", "In reality the 5f states of Np are much changed by spin–orbit coupling and by correlation, which are left out, so their figures are only a rough guide.", "The shares of the highest filled and the lowest empty state are means over any states that are degenerate with them. Those within 0.3 eV can differ, since a flatter band nearby can outweigh that state.", "The rest of the states lies in shells that aren't named, such as most elements' outer s, or in no orbital, as between the atoms. Most metals' empty p shells aren't projected on, so their neighbours' counts and shares take in part of that weight.", "The d shell of Np is wide enough to take in part of the neighbours' states, so its weight in the filled states can be too high.", "The remaining notes are on the crystal's structure and ground state.", "The ground state's moments on neptunium are the spins alone, without the orbital moments that spin–orbit coupling brings. The real moments on neptunium, and their order, may be quite different, or they may vanish.", "With spin–orbit coupling a gap in r²SCAN+U is usually too narrow, so it needn't be nearer the real one than the gap without.", "r²SCAN+U can choose the wrong magnetic order, or give one to a crystal that really has none."], "caution": "The crystal's structure or ground state is in some doubt; see the notes after the results.", "values": {"filled_shells": {"Np 6d": {"electrons_per_atom": 1.6, "centre_eV": -3.61, "lower_mark_eV": -4.8, "upper_mark_eV": -2.0}, "Np 5f": {"electrons_per_atom": 3.5, "centre_eV": -1.65, "lower_mark_eV": -3.3, "upper_mark_eV": -0.3}, "O 2p": {"electrons_per_atom": 4.7, "centre_eV": -2.5, "lower_mark_eV": -4.3, "upper_mark_eV": -0.9}}, "shares_within_0.3_eV_of_the_valence_band_top_percent": {"O 2p": 50, "Np 5f": 45, "the rest": 5}, "shares_within_0.3_eV_of_the_conduction_band_bottom_percent": {"Np 5f": 91, "O 2p": 7, "Np 6d": 1, "the rest": 2}, "shares_of_the_highest_filled_state_percent": {"O 2p": 66, "Np 5f": 28, "the rest": 6}, "shares_of_the_lowest_empty_state_percent": {"Np 5f": 92, "O 2p": 5, "the rest": 3}}, "structure": {"cell": {"a": 6.48, "b": 6.644, "c": 3.443}, "sites": [["Mg", "2a", 0, 0, 0], ["Np", "2c", 0.5, 0, 0.5], ["O", "4h", 0.2036, 0, 0.5], ["O", "4i", 0, 0.3062, 0]], "relaxed_in": "r²SCAN+U (U = 1 eV on Np)", "starting_structure": "a calculated one, made by putting other elements into a structure from the Materials Project or the Crystallography Open Database and relaxing it with the learned potential PET-OMat"}, "ground_state": {"method": "r²SCAN+U", "program": "dft", "energy_above_hull_meV_per_atom": 0, "magnetic_order": "antiferromagnetic"}, "notes_on_the_results": {"notes": ["The remaining notes are on the crystal's structure and ground state.", "The electrons with a U may settle in several states, and this is the lowest that a search found in this cell."]}, "run_times": {"this_property": ["r²SCAN+U single point with density of states (12 atoms, 150 k-points, 1,200-point k-mesh for the density of states, spin-polarised): 48 s on 16 vCPUs (Intel Xeon)."]}}